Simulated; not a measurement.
{"defect": "a vacancy of O", "passivant": "F", "place": "5.2 Å into the amorphous Al₂O₃ from interface 1, the upper As-terminated (001) face of In₀.₅Ga₀.₅As under Al₂O₃", "stack": "Al₂O₃ on As-terminated In₀.₅Ga₀.₅As(001)", "series": ["the passivants of one O vacancy (at O140, a vacancy of O) in a stack of Al₂O₃ on As-terminated In₀.₅Ga₀.₅As(001), by the passivant", "F at the O vacancy of amorphous Al₂O₃ in a stack of Al₂O₃ on As-terminated In₀.₅Ga₀.₅As(001), by its depth at interface 1, the upper As-terminated (001) face of In₀.₅Ga₀.₅As under Al₂O₃"], "model": "The clean cell has 247 atoms and is 11.8 × 11.7 Å in the plane. It repeats 20 Å of In₀.₅Ga₀.₅As and 12 Å of amorphous Al₂O₃, with no vacuum. The cell is a periodic stack of 20 Å of In₀.₅Ga₀.₅As(001), at its own r²SCAN lattice in the plane, and 12 Å of amorphous Al₂O₃, of about 3.2 g/cm³. The alloy is ordered, with In and Ga in alternate planes that are normal to the interface. The channel's two faces have 13 As–Al and 4 As–H bonds, and 4 As–As between their own atoms. The film has just enough oxygen to close every shell. The learned potentials NEP89 and PET-MAD melted the film and cooled it over about 110 ps, with restraints that kept the faces' chosen bonds, the layers and a small dipole, and kept it from crystallising. It was chosen from several such quenches for a clean gap and a weak field in the channel, in r²SCAN. r²SCAN made and undid 12 defects in it, to let it settle, and relaxed its atoms and its period. A real interface has many local structures, and this is only one model. Its faces' As was allowed to bond to the film's metal but not to O, which sets a large dipole. Seven As atoms there are threefold. In HSE06 the film's bands, and probably its defects' levels with them, lie 1.7 eV lower against the channel than on a cation-terminated (001) face, and the barrier for electrons is 1.1 eV in place of 2.8. Measured barriers are nearer the latter.", "method": "Plane-wave PAW DFT in our DFT code, with waves that fade out about a cutoff of 510 eV and end at 561, the one k-point (¼, ¼, ¼) and 0.01 eV of Gaussian smearing. The meta-GGA r²SCAN and the screened hybrid HSE06 each relaxed all the atoms, at a fixed lattice. The learned potential PET-MAD, which knows no charge, relaxed 52 starts of the bare defect and 44 with the passivant, and proposed their forms. Rough neutral single points, and then the relaxed states' orbitals, suggested which charges could be stable with the Fermi level between about -1.6 and 1.6 eV on HSE06's scale below. No charge past ±4 was tried, nor past ±2 in a cell that differs from the clean one only by an O atom or an added H. r²SCAN relaxed the likeliest forms, and any that were built by rule, with the charge +2, +1 or 0 when bare and +1 or 0 with the passivant. In each charge that the bare defect or the passivated one held, it also relaxed any new form among the lowest two that another learned potential found from those forms and 32 or more distortions. For the bare and the passivated defect that search had two rounds, whose starts and forms are counted together, repeats included. The second had more and other distortions, and handed up to twice as many forms to r²SCAN. HSE06 relaxed the lowest of them, and further starts. Each charge's lowest state was then solved again with a free spin and a search for lower electronic states. A charge counts only if it stays at the defect, and its periodic images are removed by this study's own solution of Komsa and Pasquarello's model for layered dielectrics. The single points are only of the charges that HSE06 holds. So small a cell can't show a shallow level. A layer's band edges are calculated apart, in the same functional on a k-mesh, and lined up by the potential at its inner atoms. They are the bulk material's, and lack a thin layer's confinement, though a monolayer's are those of the lone sheet. A crystal's have r²SCAN's shift from spin–orbit coupling, which nothing else has, and a glass's lie in the tails of its bands. No energy has vibrations or temperature.", "known_errors": "Against 10 measured activation energies of H₂'s reaction with dangling bonds and of the H's loss, with zero-point terms, HSE06 was 0.35 eV off on average (16% of their size). That missed our marks, but beat predicting no change between like cases. The others' mean misses were: HISS 0.36 eV (17%), r²SCAN 0.39 eV (18%). At the Si and Ge of a channel, its barriers counted from H₂ in the gas were on average 0.33 eV too low (21%), and its energies to free an H atom 0.48 eV too high (18%). Some of the measured barriers count from H₂ dissolved in the oxide, which could move that first error by 0.1 eV (6%) either way. Those are all in Si, SiGe, SiC or SiO₂, and no other material's, passivant's or step's energy was checked. r²SCAN's anharmonic X–H stretches were on average 2.6% from 12 measured ones, some of them on free surfaces. That failed our check, as it did no better between like cases than predicting no change. Against 10 measured levels of dangling bonds at Si and SiC under SiO₂, HSE06 was 0.58 eV off on average (28% of the gap). That failed our check, as it did no better between like cases than predicting no change. On Si its +1/0 levels were on average 0.31 eV too low (28%), and its 0/−1 levels 0.13 eV too high (12%). On SiC those of a C adatom over a second-layer C, which may not be the measured centre, were 2.01 eV too high (62%). Against 46 measured levels of main-group defects in bulk crystals, placed in the middle of such stacks' channels, HSE06 gave a value for 43, and was 0.13 eV off on average (7% of the gap). That missed our marks, but beat predicting no change between like cases. Against 24 measured levels of transition metals placed likewise, HSE06 was 0.18 eV off on average (13% of the gap). That passed our check. Against 9 measured levels in insulators, which are less surely assigned, HSE06 gave a value for 7, and was 0.54 eV off on average (8% of the insulator's calculated gap), mostly too low. That missed our marks, but beat predicting no change between like cases. Against 36 measured valence offsets at insulators, HSE06 was 0.73 eV off on average (36% of their size), mostly too low. That missed our marks, but beat predicting no change between like cases. HSE06's isotropic hyperfine couplings were a median of 22% from 9 measured ones. That missed our marks, but beat predicting no change between like cases. This stack's HSE06 barrier for electrons from the valence edge of In₀.₅Ga₀.₅As into amorphous Al₂O₃, as a mean over its interfaces, is 1.76 eV (52%) under the median of 2 laboratories' measurements. A 4×4 k-mesh moved r²SCAN's formation energies of seven defects by up to 0.03 eV (about 1%) in a stack on Si that is 12 Å wide, and a Si vacancy's by 0.18 eV (about 5%) in one of 11 Å. The search for forms had one round unless the method says two, and it can miss a lower one, above all in a glass. After one round, a harder search put some charge over 0.1 eV lower in r²SCAN in 18 of 70 random defects, by 0.55 eV on average (19% of those formation energies) and up to 1.3. After two, a third round did so in 8 of 50 others, by 0.47 eV on average (23% of those formation energies) and up to 1.0. A state with fewer than two unpaired electrons had our DFT code's light search for lower electronic states, and its standard one lowered none of 180 such states. In 139 defects, VASP's r²SCAN levels on the same structures differed by 0.02 eV on average (0.8% of the first layer's HSE06 gap). In 73 cases drawn at random, a wider search from another seed found a passivated form over 0.1 eV lower in r²SCAN for 21, by up to 3.44 eV (74% of its binding energy). In 69 cases, VASP's r²SCAN binding energy on the same structures differed by 0.03 eV on average (0.5%).", "notes": ["The lone interstitial: In HSE06's charge −1 it brings the new bonds Al129–F248 and Al184–F248.", "Bare: No vacancy was annealed. An ionic glass can close up around an ionised one, so charge +2 may reach lower forms, which would raise its levels. In two bulk cells of amorphous IGZO, anneals gained 0.5 to 0.9 eV, though much of that may have been the glass's own ageing.", "Bare: The defect may have further levels in its own layer's wider gap, since a charge whose orbital lies in the bands of In₀.₅Ga₀.₅As can't be kept on it here.", "Bare: A level within about 1 eV of an edge of amorphous Al₂O₃ may be that of a carrier which the glass traps by itself, beside the defect.", "Bare: At a level outside the gap of In₀.₅Ga₀.₅As, one of the two charges would in time give its carrier to those bands. It stays at the defect here, since this thin cell's gap is wider or its own atoms hold it.", "With the passivant: Other charges were tried only in r²SCAN, which gave none that HSE06 took up. This cell can't show a shallow level.", "With the passivant: The defect may have further levels in its own layer's wider gap, since a charge whose orbital lies in the bands of In₀.₅Ga₀.₅As can't be kept on it here.", "Bare: In a separate study of the same states, a cell of twice the area moved HSE06's level +1/0 by -0.11 eV (22% of the gap). So the levels aren't converged to better than that."], "conventions": "Edges, levels and orbitals count from each functional's own valence edge of In₀.₅Ga₀.₅As, where that layer comes nearest to the bare defect, though a lone interstitial inside that layer counts from the edge at its own place. A built-in field makes that edge vary with depth, which moves any energy that changes the charge. A binding energy is what it takes to remove the passivant, and a reaction energy is negative where passivation gives energy off. An energy at an edge or at mid-gap has the Fermi level there in In₀.₅Ga₀.₅As, and each defect in its lowest held charge. Atoms keep their numbers in the clean stack, added ones follow those, and z runs across the layers. Each near atom is at its periodic image nearest the defect, so a bond may cross the cell's edge. An IAO charge is an atom's charge in our DFT code's intrinsic atomic orbitals.", "band_edges_eV": {"HSE06": {"In₀.₅Ga₀.₅As": {"valence": 0.0, "conduction": 0.52}, "amorphous Al₂O₃": {"valence": -3.86, "conduction": 1.58}}, "HISS": {"In₀.₅Ga₀.₅As": {"valence": 0.0, "conduction": 0.84}, "amorphous Al₂O₃": {"valence": -4.47, "conduction": 2.04}}, "TASK": {"In₀.₅Ga₀.₅As": {"valence": 0.0, "conduction": 0.83}, "amorphous Al₂O₃": {"valence": -3.58, "conduction": 2.54}}, "r²SCAN": {"In₀.₅Ga₀.₅As": {"valence": 0.0, "conduction": 0.19}, "amorphous Al₂O₃": {"valence": -3.21}}, "G₀W₀ from HSE06, in the bulk crystal, on HSE06's scale, with no like correction to the defect's levels": {"known_error": "G₀W₀'s edges aren't shown to be better than the hybrids'.", "In₀.₅Ga₀.₅As": {"valence": -0.53, "conduction": 0.14}}}, "binding_energy_eV": {"against a free F atom": {"with both in charge +1": {"HSE06": 6.78, "HISS": 7.0, "r²SCAN": 7.04}, "at the valence edge": {"HSE06": 5.74, "HISS": 5.83, "r²SCAN": 6.29}, "at mid-gap": {"HSE06": 6.0, "HISS": 6.25, "r²SCAN": 6.38}, "at the conduction edge": {"HSE06": 6.26, "HISS": 6.67, "r²SCAN": 6.48}}, "against interstitial F, as found at one place 4.9 Å into the amorphous Al₂O₃": {"at the valence edge, where HSE06 gives that the charge −1": {"HSE06": 1.68, "r²SCAN": 1.67}, "at mid-gap, where HSE06 gives that the charge −1": {"HSE06": 1.68, "r²SCAN": 1.67}, "at the conduction edge, where HSE06 gives that the charge −1": {"HSE06": 1.68, "r²SCAN": 1.67}}}, "reaction_energy_at_mid-gap_eV": {"exchanging atoms with F₂ molecules": {"HSE06": -5.23, "HISS": -5.6, "r²SCAN": -5.53}, "from HF, giving off 1/2 H₂": {"HSE06": -2.32, "HISS": -2.56, "r²SCAN": -2.71}}, "effect on the gap of In₀.₅Ga₀.₅As": {"bare, it has the charge +2 across the gap, as a fixed charge or an ionised donor; with the passivant, it has the charge +1 across the gap, as a fixed charge or an ionised donor": ["HSE06", "HISS", "r²SCAN"]}, "lowest_held_charges_as_the_Fermi_level_rises_through_that_gap": {"bare": {"HSE06": ["+2"], "HISS": ["+2"], "TASK": ["+2", "0"], "r²SCAN": ["+2"]}, "passivated": {"HSE06": ["+1"], "HISS": ["+1"], "r²SCAN": ["+1"]}}, "charge_transition_levels_eV": {"bare": {"+2/0": {"HSE06": 0.92, "HISS": 1.1, "TASK": 0.8, "r²SCAN": 0.69}}, "passivated": "No deep level was found."}, "agreement_of_the_functionals": {"spread_of_the_binding_energy_at_mid-gap": "0.38 eV, or 6% of HSE06's binding energy", "all_give_the_reaction_with_the_elements_one_sign": true, "all_give_one_effect_on_the_gap": true}, "bare_at_mid-gap_in_HSE06": [{"charge": "+2", "net_spin_moment_mu_B": 0, "atoms": [{"atom": "Al234", "bonds_angstrom": {"O237": 1.779, "O206": 1.78, "O183": 1.783, "O211": 1.793}, "bond_angles_degrees": [91.0, 98.4, 103.6, 114.7, 117.8, 127.8], "iao_charge": 1.38, "iao_charge_in_the_clean_stack": 1.36}, {"atom": "Al185", "bonds_angstrom": {"O229": 1.704, "O217": 1.757, "O228": 1.78, "O170": 1.791}, "bond_angles_degrees": [90.7, 94.2, 96.0, 106.1, 136.0, 142.9], "iao_charge": 1.38, "iao_charge_in_the_clean_stack": 1.32}, {"atom": "Al150", "bonds_angstrom": {"O224": 1.735, "O134": 1.737, "O228": 1.774, "O195": 1.865}, "bond_angles_degrees": [91.6, 101.7, 107.2, 107.5, 117.0, 127.7], "iao_charge": 1.38, "iao_charge_in_the_clean_stack": 1.33}, {"atom": "O120", "bonds_angstrom": {"Al166": 1.684, "Al122": 1.706}, "bond_angles_degrees": [133.2], "iao_charge": -0.94, "iao_charge_in_the_clean_stack": -0.89}, {"atom": "Al169", "bonds_angstrom": {"O121": 1.779, "O227": 1.802, "O193": 1.825, "As6": 2.509}, "bond_angles_degrees": [95.5, 98.0, 101.5, 116.3, 116.4, 128.4], "iao_charge": 1.16, "iao_charge_in_the_clean_stack": 1.36}, {"atom": "Al173", "bonds_angstrom": {"O209": 1.718, "O156": 1.786, "O136": 1.792, "O167": 1.863}, "bond_angles_degrees": [85.5, 105.5, 107.7, 115.4, 115.5, 120.9], "iao_charge": 1.34, "iao_charge_in_the_clean_stack": 1.33}, {"atom": "O183", "bonds_angstrom": {"Al234": 1.783, "Al118": 1.87, "Al240": 1.874}, "bond_angles_degrees": [93.5, 112.4, 122.6], "iao_charge": -0.88, "iao_charge_in_the_clean_stack": -0.9}, {"atom": "O231", "bonds_angstrom": {"Al245": 1.775, "Al188": 1.816, "Al118": 2.032}, "bond_angles_degrees": [90.4, 112.6, 156.6], "iao_charge": -0.92, "iao_charge_in_the_clean_stack": -0.87}], "distances_across_the_defect_angstrom": {"Al185–Al150": 3.14, "Al234–Al150": 4.24, "Al234–Al185": 4.93}, "new_bonds_angstrom": {"As6–Al169": 2.51, "Al118–O183": 1.87, "O167–Al173": 1.86, "O187–Al230": 2.14, "O206–Al234": 1.78}, "broken_bonds_angstrom": {"O120–Al169": 3.09, "Al173–O183": 2.71, "O231–Al240": 2.72}, "largest_move_of_a_host_atom_angstrom": {"within 5 Å": 1.02, "beyond": 1.04}, "included_correction_for_periodic_images_eV": 0.26}], "passivated_in_HSE06": [{"charge": "+1", "net_spin_moment_mu_B": 0, "atoms": [{"atom": "F248", "bonds_angstrom": {"Al185": 1.804, "Al150": 1.931}, "bond_angles_degrees": [97.0], "iao_charge": -0.51}, {"atom": "Al173", "bonds_angstrom": {"O209": 1.73, "O136": 1.779, "O156": 1.78, "O167": 1.881}, "bond_angles_degrees": [85.3, 104.4, 105.8, 115.2, 117.7, 120.5], "iao_charge": 1.33, "iao_charge_in_the_clean_stack": 1.33}, {"atom": "O183", "bonds_angstrom": {"Al234": 1.787, "Al240": 1.889, "Al118": 1.899}, "bond_angles_degrees": [93.2, 108.5, 124.0], "iao_charge": -0.88, "iao_charge_in_the_clean_stack": -0.9}, {"atom": "O231", "bonds_angstrom": {"Al245": 1.774, "Al188": 1.818, "Al118": 2.013}, "bond_angles_degrees": [91.9, 110.2, 157.8], "iao_charge": -0.91, "iao_charge_in_the_clean_stack": -0.87}, {"atom": "Al240", "bonds_angstrom": {"O224": 1.8, "O163": 1.881, "O131": 1.883, "O183": 1.889, "O237": 1.923}, "iao_charge": 1.31, "iao_charge_in_the_clean_stack": 1.28}], "new_bonds_angstrom": {"Al118–O183": 1.9, "Al150–F248": 1.93, "O167–Al173": 1.88, "Al185–F248": 1.8, "O206–Al234": 1.79}, "broken_bonds_angstrom": {"Al173–O183": 2.6, "O231–Al240": 2.66}, "largest_move_of_a_host_atom_angstrom": {"within 5 Å": 0.95, "beyond": 0.4}, "included_correction_for_periodic_images_eV": 0.09, "near_atoms_angstrom": {"F248": [0.0, 0.0, 0.0], "Al185": [-0.25, 0.65, -1.66], "Al150": [1.26, 1.34, 0.59], "O228": [0.53, 2.13, -0.88], "O229": [-0.95, -0.88, -2.24], "O224": [0.68, 1.1, 2.24], "O237": [1.07, -1.45, 1.98], "Al230": [-1.11, -2.26, -1.15], "O195": [2.74, 0.47, -0.23], "O211": [-1.71, -2.17, 0.59], "Al234": [-0.62, -1.94, 2.02], "O170": [1.3, 0.28, -2.55], "O215": [0.68, -2.48, -1.36], "O217": [-1.67, 1.65, -2.1], "Al200": [0.8, -1.44, -2.83], "Al240": [0.85, -0.23, 3.44], "Al119": [2.82, 1.05, -1.95], "O183": [-0.87, 3.42], "O209": [-3.62, -0.24, 2.07], "O136": [-2.11, 1.99, 3.42], "Al173": [-3.12, 0.53, 3.54], "O131": [0.53, 1.2, 4.63], "O163": [2.44, -0.81, 4.26], "Al118": [-1.37, -1.48, 5.16], "O231": [0.44, -2.34, 5.0], "Al245": [-0.25, -3.81, 4.3], "O156": [-2.97, -0.56, 4.94], "Al188": [2.25, -2.47, 5.07], "O167": [-4.7, 4.36]}}], "higher_forms_with_the_passivant": {"charge +1": {"r²SCAN": [{"eV_higher": 0.52, "net_spin_moment_mu_B": 0, "new_bonds_angstrom": {"Al118–O183": 1.87, "Al150–F248": 1.91, "O167–Al173": 1.83, "Al185–F248": 1.88, "O224–Al234": 1.82}, "broken_bonds_angstrom": {"Al118–O231": 2.3, "Al124–O159": 2.93, "O134–Al199": 2.89, "Al173–O183": 2.67, "O224–Al240": 2.98}}]}}, "charges_tried_and_not_held_with_the_passivant": {"r²SCAN": {"0": "the charge or a change of bonds went elsewhere in the stack"}}, "run_times": ["r²SCAN relaxation in our DFT code, 23 runs (246 to 248 atoms): 161 to 1,549 s each on 16 vCPUs (AMD EPYC, Intel Xeon).", "search of the defect's forms with the learned potential PET-MAD, 6 runs (246 to 248 atoms): 174 to 545 s each on 16 vCPUs (AMD EPYC, Intel Xeon).", "r²SCAN single point with a search for lower states in our DFT code, 3 runs (246 to 248 atoms): 108 to 134 s each on 32 vCPUs (AMD EPYC).", "r²SCAN rough single points on the proposed forms in our DFT code, 12 runs (246 to 248 atoms): 116 to 479 s each on 16 vCPUs (AMD EPYC, AMD EPYC 9755, Intel Xeon, Intel Xeon 6975P-C).", "r²SCAN relaxation in our DFT code, 16 runs (246 to 247 atoms): 15 to 34 s each on one H100.", "relaxations with a learned potential, and not DFT, 10 runs (246 to 248 atoms): 7 to 19 s each on one shared H100.", "r²SCAN single point with a search for lower states in our DFT code, 3 runs (246 to 247 atoms): 16 to 20 s each on one H100.", "HSE06 relaxation in our DFT code, 3 runs (247 to 248 atoms): 260 to 280 s each on 32 vCPUs (AMD EPYC).", "HSE06 single point with a search for lower states in our DFT code (247 atoms): 54 s on one H200.", "HSE06 relaxation in our DFT code, 5 runs (246 to 247 atoms): 22 to 36 s each on one H100.", "HSE06 single point with a search for lower states in our DFT code, 4 runs (246 to 247 atoms): 54 to 80 s each on one H100.", "HISS single point with a search for lower states in our DFT code, 4 runs (246 to 247 atoms): 76 to 91 s each on one H100.", "HISS single point with a search for lower states in our DFT code (247 atoms): 81 s on one H200.", "TASK single point with a search for lower states in our DFT code, 3 runs (246 atoms): 15 to 22 s each on one H100.", "TASK single point with a search for lower states in our DFT code (247 atoms): 102 s on 32 vCPUs (AMD EPYC).", "HSE06 single point with a search for lower states in our DFT code (248 atoms): 1,785 s on 60 vCPUs (Intel Xeon)."]}